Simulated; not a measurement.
{"formula": "NaGdTe2", "space_group": "R-3m", "property": "Mössbauer parameters", "of": {"nucleus": "155Gd"}, "method": {"name": "r²SCAN+rVV10", "program": "dft", "known_error": "In our tests its isomer shifts missed 17 measured ones by 0.02 mm/s on average, of a range of 0.7."}, "notes": ["The parameters are for atoms at rest. Velocities are for the γ ray of 86.5 keV. The coupling is eQVzz, for the ground level's tabulated quadrupole moment Q of +1270 mb (Stone, IAEA, INDC(NDS)-0833, 2021).", "The isomer shift is against a source in SmPd₃, from the density at the nucleus by a straight line that is fitted to the measured shifts of 17 sites. Thirteen of those sites are in closely related silicides, and none is in an oxide. In our tests on three metals, Vzz was 0.4 to 1.6 times the measured one.", "Spin–orbit coupling is left out, which can move the gradients at and beside Gd and Te. In our tests it moved some heavy elements' by next to nothing, and Bi's in Bi₂Se₃ by over half.", "The gradients are those of the magnetic state, whose order, uneven filling of the orbitals or slight distortion can give a site a gradient or an asymmetry that the structure's symmetry forbids.", "The remaining notes are on the crystal's structure and ground state.", "The gap in r²SCAN+rVV10 is typically 20 to 30% too narrow, by our tests.", "With spin–orbit coupling a gap in r²SCAN+rVV10 is usually too narrow, so it needn't be nearer the real one than the gap without.", "r²SCAN+rVV10 can choose the wrong magnetic order, or give one to a crystal that really has none."], "structure": {"cell": {"a": 4.438, "c": 22.241}, "sites": [["Na", "3a", 0, 0, 0], ["Gd", "3b", 0, 0, 0.5], ["Te", "6c", 0, 0, 0.2459]], "relaxed_in": "r²SCAN+rVV10", "starting_structure": "a calculated one from the Alexandria database"}, "values": {"sites": {"Gd": {"isomer_shift_mm_per_s": 0.54, "quadrupole_coupling_mm_per_s": 0.03, "Vzz_1e21_V_per_m2": 0.071, "asymmetry": 0.73, "Vzz_axis": "at 51° to its shortest bond (to Te)"}}}, "ground_state": {"method": "r²SCAN+rVV10", "program": "dft", "energy_above_hull_meV_per_atom": 0, "magnetic_order": "antiferromagnetic"}, "notes_on_the_results": {"notes": ["No hyperfine field is given, since in our tests at Eu and Gd its contact part was 3 to 8 times the whole measured field."]}, "run_times": {"this_property": ["r²SCAN+rVV10 single point with electric field gradients (8 atoms, 196 k-points, spin-polarised): 55 s on 16 vCPUs (Intel Xeon)."]}}